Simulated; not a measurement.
{"formula": "Sr4Au7Sn9", "space_group": "P-4m2", "property": "plasma frequency and Fermi velocity", "method": {"name": "r²SCAN", "program": "The DFT code and BoltzTraP2 26.3.1", "known_error": "In our tests on 28 metals, its plasma frequencies missed the measured ones by 13% in the median and were mostly too high, most of all in the magnets Fe and FeSn, at 1.7 and 2.6 times the measured."}, "notes": ["BoltzTraP2 interpolated the bands from 735 irreducible k-points. The sums over the Fermi surface are at 300 K, without spin–orbit coupling. The plasma frequency is Drude's, unscreened. All electrons are taken to have one mean free path λ, which isn't calculated. Correlations that make electrons heavier are left out.", "The remaining notes are on the crystal's structure and ground state.", "r²SCAN puts grey tin, the reference for Sn, about 0.1 eV per atom too far below white tin, the metal (against the real difference in Mehl et al., arXiv:2010.07168). So a metal's formation energy can be about 0.1 eV too high for each Sn atom, as our fit to measured intermetallics also finds, with a wide scatter. That changes its energy above the hull only where elemental Sn is a competing phase."], "structure": {"cell": {"a": 4.733, "c": 22.983}, "sites": [["Sr", "2g", 0, 0.5, 0.1168], ["Sr", "2g", 0, 0.5, 0.6302], ["Au", "1a", 0, 0, 0], ["Au", "1b", 0.5, 0.5, 0], ["Au", "1c", 0.5, 0.5, 0.5], ["Au", "2g", 0, 0.5, 0.3121], ["Au", "2g", 0, 0.5, 0.8211], ["Sn", "1d", 0, 0, 0.5], ["Sn", "2e", 0, 0, 0.2444], ["Sn", "2f", 0.5, 0.5, 0.2448], ["Sn", "2g", 0, 0.5, 0.4278], ["Sn", "2g", 0, 0.5, 0.9379]], "relaxed_in": "r²SCAN", "starting_structure": "a calculated one from the Materials Project"}, "values": {"plasma_frequency_eV": 3.82, "rms_fermi_velocity_1e5_m_per_s": 6.25, "resistivity_times_mean_free_path_1e-16_ohm_m2": 22.9, "lowest_plasma_frequency_eV": 1.95, "highest_plasma_frequency_eV": 4.47, "resistivity_times_mean_free_path_along_best_axis_1e-16_ohm_m2": 16.9, "resistivity_times_mean_free_path_along_worst_axis_1e-16_ohm_m2": 77.2}, "ground_state": {"method": "r²SCAN", "program": "dft", "energy_above_hull_meV_per_atom": 18, "magnetic_order": "none"}, "notes_on_the_results": {"notes": ["The plasma frequency is 4.47 eV in the ab plane and 1.95 along c, with a root mean square of 3.82. On their own k-mesh, these sums have 0.37 states per eV and atom at the Fermi level.", "The resistivity times λ is 16.9 × 10⁻¹⁶ Ω m² in the ab plane and 77.2 along c, with a harmonic mean of 22.9."]}, "run_times": {"this_property": ["r²SCAN single point with band energies, 9 runs (20 atoms, 98 k-points): from 28 s (bands at 56 k-points) to 3.8 min (bands at 735 k-points) on 16 vCPUs, summing to 16 min.", "BoltzTraP2, band interpolation and Boltzmann transport, 5 runs (20 atoms): from 3 s (8 bands, 128 irreducible k-points) to 6 s (9 bands, 735 irreducible k-points) on 4 vCPUs (Intel Xeon), summing to 22 s.", "Together these used 4.3 vCPU-hours."]}}